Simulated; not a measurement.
{"formula": "Ba2BiAlS5", "space_group": "Cmc2_1", "property": "orbital make-up of the electronic states", "method": {"name": "r²SCAN+rVV10, with Löwdin's projections of the states", "program": "our DFT code", "known_error": "In our tests on 61 crystals, our DFT code and VASP agreed within 0.05 eV on a centre and 1 point on a share nine times in ten, but another choice of orbitals often changes a share by 10 to 60% of itself, and typically moves a centre by 0.1 eV, or by 0.3 for an early metal's d and 0.7 for a metal's p."}, "notes": ["Our DFT code projects the states on free atoms' orbitals, made orthogonal by Löwdin's method, and our own script averages over energy, so counts and shares are approximate.", "A shell's centre is the mean energy of the middle 80% of its filled states, over all its element's atoms, and its marks are the means around their 10% and 90% points. Its count includes its share of the bonds, so a formally empty shell has one too.", "Energies are from the valence-band top, and states are counted down to −17 eV. A shell may have gaps between its marks, so its centre is a mean and needn't be a level. Weight in a distant band can pull a mark far out, and the centre too.", "The shares of the highest filled and the lowest empty state are means over any states that are degenerate with them. Those within 0.3 eV can differ, since a flatter band nearby can outweigh that state.", "The rest of the states lies in shells that aren't named, such as most elements' outer s, or in no orbital, as between the atoms. Most metals' empty p shells aren't projected on, so their neighbours' counts and shares take in part of that weight.", "The empty d shell of Ba is projected on for the shares, and not for the counts.", "The d shell of Ba is wide enough to take in part of the neighbours' states, so its weight in the filled states can be too high.", "These states are calculated without spin–orbit coupling, which would split Ba 5p and Bi 6p.", "The remaining notes are on the crystal's structure and ground state.", "Without spin–orbit coupling, the gap in r²SCAN+rVV10 of a compound of Pb, Bi or Po can be far wider than the real one, as it is in PbTe and Bi₂Te₃.", "With spin–orbit coupling a gap in r²SCAN+rVV10 is usually too narrow, so it needn't be nearer the real one than the gap without."], "caution": "The crystal's structure or ground state is in some doubt; see the notes after the results.", "structure": {"cell": {"a": 4.065, "b": 17.929, "c": 13.096}, "sites": [["Ba", "4a", 0, 0.1133, 0], ["Ba", "4a", 0, 0.1317, 0.3543], ["Bi", "4a", 0, 0.2027, 0.651], ["Al", "4a", 0, 0.4491, 0.2654], ["S", "4a", 0, 0.0264, 0.6791], ["S", "4a", 0, 0.2903, 0.0091], ["S", "4a", 0, 0.3255, 0.3072], ["S", "4a", 0, 0.346, 0.6748], ["S", "4a", 0, 0.4928, 0.9143]], "relaxed_in": "r²SCAN+rVV10", "starting_structure": "a calculated one from the Alexandria database"}, "values": {"filled_shells": {"Ba 5p": {"electrons_per_atom": 6.0, "centre_eV": -11.86, "lower_mark_eV": -12.8, "upper_mark_eV": -10.8}, "Bi 6s": {"electrons_per_atom": 1.9, "centre_eV": -9.54, "lower_mark_eV": -13.3, "upper_mark_eV": -2.2}, "Bi 6p": {"electrons_per_atom": 2.2, "centre_eV": null, "lower_mark_eV": null, "upper_mark_eV": -2.0}, "Al 3p": {"electrons_per_atom": 1.7, "centre_eV": null, "lower_mark_eV": null, "upper_mark_eV": -2.0}, "S 3p": {"electrons_per_atom": 5.0, "centre_eV": -1.79, "lower_mark_eV": -4.0, "upper_mark_eV": -0.6}}, "shares_within_0.3_eV_of_the_valence_band_top_percent": {"S 3p": 80, "Bi 6s": 11, "Ba 5d": 3, "Bi 6p": 2, "Al 3p": 1, "the rest": 3}, "shares_within_0.3_eV_of_the_conduction_band_bottom_percent": {"Bi 6p": 38, "Ba 5d": 16, "S 3p": 14, "Al 3p": 9, "the rest": 23}, "shares_of_the_highest_filled_state_percent": {"S 3p": 79, "Bi 6s": 13, "Bi 6p": 2, "Ba 5d": 2, "Al 3p": 2, "the rest": 2}, "shares_of_the_lowest_empty_state_percent": {"Bi 6p": 39, "Ba 5d": 16, "S 3p": 12, "Al 3p": 9, "the rest": 25}}, "ground_state": {"method": "r²SCAN+rVV10", "program": "our DFT code", "energy_above_hull_meV_per_atom": 33, "magnetic_order": "none"}, "notes_on_the_results": {"notes": ["Part of Bi 6p lies far down, among the s bands, which pull its lower mark down to −11.8 eV, and can pull its centre too, which comes out at −3.98 eV, so neither is given as a value.", "Part of Al 3p lies far down, among the s bands, which pull its lower mark down to −12.6 eV, and can pull its centre too, which comes out at −6.41 eV, so neither is given as a value.", "The highest energy at which Ba 5p holds most of the states is −11.33 eV, with no empty range between that and the next filled states.", "The remaining notes are on the crystal's structure and ground state.", "The crystal lies 33 meV per atom above another structure of this formula, one built by analogy with a form of Ba₂BiGaS₅, in space group Pnma."]}, "run_times": {"this_property": ["Our DFT code, r²SCAN+rVV10 single point with density of states, 2 runs (18 atoms, 147 k-points, 980-point k-mesh for the density of states): 99 s to 1.8 min each on 16 vCPUs (AMD EPYC).", "Of these, the runs added for the analysis of the shells (methods run: r²SCAN+rVV10) used 26 vCPU-minutes.", "Of these, the runs added for the analysis of the band edges (methods run: r²SCAN+rVV10) used 29 vCPU-minutes.", "A calculation may also rest on runs that weren't added for it."]}}